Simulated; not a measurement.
{"formula": "PrCu4Al8", "space_group": "I4/mmm", "property": "vacancy", "of": {"defect": "Cu vacancy", "charge": 0}, "method": {"name": "r²SCAN supercell, relaxed in a fixed cell", "program": "our DFT code", "known_error": "In 25 pure metals the vacancy's energy was 0.3 eV from the measured one on average and up to 1.1 eV off; no alloy or metallic compound was checked, and of magnetic compounds only two oxides, whose O vacancies were 0.3 and 0.9 eV too high."}, "notes": ["It is in a supercell of 52 atoms that repeats every 10.2 Å.", "The 4f electrons of Pr are held in the core, so their moments are left out, and their number can't change beside a vacancy.", "In the compound the chemical potential of Cu is at most its element's, and wherever it is lower, the vacancy costs less by as much.", "The remaining notes are on the crystal's structure and ground state.", "Pr is calculated as trivalent, with its 4f electrons held in the core, so their moment and levels are left out. Its PAW file is pslibrary's, regenerated with an added f projector that was set by agreement with VASP."], "caution": "Some of these results are doubtful; see the notes after them.", "structure": {"cell": {"a": 8.807, "c": 5.136}, "sites": [["Pr", "2a", 0, 0, 0], ["Cu", "8f", 0.25, 0.25, 0.25], ["Al", "8i", 0.3495, 0, 0], ["Al", "8j", 0.2774, 0.5, 0]], "relaxed_in": "r²SCAN", "starting_structure": "a calculated one from the Materials Project"}, "values": {"formation_energy_with_its_atom_put_in_its_element_eV": 1.06, "the_same_with_no_atom_moved_eV": 1.14, "element_as": "fcc Cu (space group Fm-3m)", "change_of_net_moment_without_4f_moments_muB": 0.0}, "ground_state": {"method": "r²SCAN", "program": "our DFT code", "energy_above_hull_meV_per_atom": 1, "magnetic_order_without_4f_moments": "none"}, "notes_on_the_results": {"notes": ["The energy with no atom moved is rough, since it adds the gain by relaxing as found on the relaxation's coarser k-points.", "Relaxing moves the nearest atoms: 8 Al by 0.03 Å inwards on average; 2 Cu by 0.02 Å inwards.", "The final run's finer k-points raised the vacancy's energy by 0.10 eV, which is included. A learned potential (PET-OMat) gave DFT its first guess, and found no other low minimum by pushing the atoms around this vacancy."]}, "run_times": {"this_property": ["The learned potential PET-OMat, relaxations of a supercell with a vacancy (51 atoms, 1 defect position): 32 s on 16 vCPUs (AMD EPYC).", "Our DFT code, r²SCAN relaxation in a fixed cell, 2 runs (3×3×3 k-mesh): 25 s (51 atoms, 4 steps) and 25 s (52 atoms, 3 steps) on 16 vCPUs (AMD EPYC).", "Our DFT code, r²SCAN single point, 5 runs: from 10 s (13 atoms, 768 k-points) to 85 s (51 atoms, 192 k-points) on 16 vCPUs (AMD EPYC), summing to 3.2 min.", "Our DFT code, r²SCAN single point (13 atoms, 108 k-points): 10 s on 4 vCPUs (AMD EPYC).", "Together these used 74 vCPU-minutes.", "Its runs, timed or not, include those on the perfect crystal, but not any shared ones behind its element's energy."]}}